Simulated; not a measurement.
{"formula": "BaIrO3", "space_group": "R-3m", "property": "electric field gradients and quadrupole couplings", "method": {"name": "r²SCAN", "program": "dft", "known_error": "These runs use the DFT code's usual PAW data, as the ground state did."}, "notes": ["The gradients are for atoms at rest. Vzz is the tensor's principal value of largest size. A coupling is the size of eQVzz/h, for the isotope's tabulated quadrupole moment Q (Stone, IAEA, INDC(NDS)-0833, 2021). A site's number counts its element's sites in the structure's order.", "Spin–orbit coupling is left out, which can move the gradients at and beside Ir. In our tests it moved some heavy elements' by next to nothing, and Bi's in Bi₂Se₃ by over half.", "The gradients are those of the magnetic state, whose order, uneven filling of the orbitals or slight distortion can give a site a gradient or an asymmetry that the structure's symmetry forbids. Where it makes a site's atoms differ, the largest is given. An NQR line leaves out the hyperfine field of that order, which would split it.", "The gradient at Ir depends on how its open d shell is filled, which spin–orbit coupling, left out here, can change. In our tests on four salts of Fe with nearly degenerate d orbitals, the splittings were mostly 1.6 to 3 times too large.", "The remaining notes are on the crystal's structure and ground state.", "Without a U, r²SCAN can turn an insulating oxide or halide with moments into a metal.", "r²SCAN can give a metal moments that are too large, or that the real one lacks, and can choose the wrong order."], "caution": "Some of these results are doubtful; see the notes after them.", "values": {"sites": {"Ba1": {"Vzz_1e21_V_per_m2": 4.55, "asymmetry": 0.0, "isotope": "137Ba", "quadrupole_coupling_size_MHz": 25.9, "highest_NQR_line_MHz": 13.0}, "Ba2": {"Vzz_1e21_V_per_m2": 6.35, "asymmetry": 0.0, "isotope": "137Ba", "quadrupole_coupling_size_MHz": 36.2, "highest_NQR_line_MHz": 18.1}, "Ir1": {"Vzz_1e21_V_per_m2": 34.9, "asymmetry": 0.0, "Vzz_axis": "along c", "isotope": "191Ir", "quadrupole_coupling_size_MHz": 688, "highest_NQR_line_MHz": 344}, "Ir2": {"Vzz_1e21_V_per_m2": 18.4, "asymmetry": 0.0, "Vzz_axis": "along c", "isotope": "191Ir", "quadrupole_coupling_size_MHz": 363, "highest_NQR_line_MHz": 182}, "O1": {"Vzz_1e21_V_per_m2": 13.3, "asymmetry": 0.13, "isotope": "17O", "quadrupole_coupling_size_MHz": 8.25, "highest_NQR_line_MHz": 2.47}, "O2": {"Vzz_1e21_V_per_m2": -11.9, "asymmetry": 0.2, "isotope": "17O", "quadrupole_coupling_size_MHz": 7.37, "highest_NQR_line_MHz": 2.19}}}, "structure": {"cell": {"a": 5.782, "c": 21.794}, "sites": [["Ba", "3a", 0, 0, 0], ["Ba", "6c", 0, 0, 0.22], ["Ir", "3b", 0, 0, 0.5], ["Ir", "6c", 0, 0, 0.3846], ["O", "9e", 0.5, 0, 0], ["O", "18h", 0.1582, 0.8418, 0.5583]], "relaxed_in": "r²SCAN", "starting_structure": "a calculated one from the Alexandria database"}, "ground_state": {"method": "r²SCAN", "program": "dft", "energy_above_hull_meV_per_atom": 17, "magnetic_order": "antiferromagnetic", "kind_of_order_is_decided_in_this_method": false}, "notes_on_the_results": {"notes": ["By Löwdin's projections in the DFT code, Ir1's d orbitals hold 7.12 electrons, and dxy + dx²−y² − (dxz + dyz)/2 − dz² is +0.55, with z along the axis of Vzz; Ir2's d orbitals hold 7.04 electrons, and dxy + dx²−y² − (dxz + dyz)/2 − dz² is +0.22, with z along the axis of Vzz. These counts move charge from anions to cations, so they compare only between sites with like neighbours, and to about 0.03 electron. A positive imbalance makes Vzz more positive, but uneven p orbitals, which aren't counted, often outweigh it.", "The gradient at Ir1 and Ir2 is less sure than the known error says.", "At Ba1, Ba2, O1 and O2, a coarser mesh of k-points may change the gradient by up to a quarter, or by 0.04 × 10²¹ V/m² where it is small.", "The remaining notes are on the crystal's structure and ground state.", "The crystal lies 17 meV per atom above another structure of this formula, one from our own calculations in space group Pnma.", "Another structure of this formula, a measured one (COD 4124001) in space group C2/m, lies 6 meV per atom below the crystal.", "The magnetic order is undecided, since the lowest states are too close to rank with confidence.", "The Ir ions lie on a symmetry axis and, by a rough count from the net moment, may have their d level partly filled. Uniform strains that split it led to no clearly lower state, but no run started from a Jahn–Teller distortion that alternates from ion to ion. So r²SCAN could have missed a gap that needs such a distortion, or an order of the orbitals or charges."]}, "run_times": {"this_property": ["r²SCAN single point with electric field gradients (30 atoms, 338 k-points, spin-polarised): 87 s on 16 vCPUs (Intel Xeon).", "r²SCAN single point with electric field gradients on a coarser k-mesh as a check (30 atoms, 144 k-points, spin-polarised): 3.2 min on 4 vCPUs (Intel Xeon).", "r²SCAN single point (30 atoms, 392 k-points, spin-polarised): 93 s on 16 vCPUs (AMD EPYC).", "Together these used 61 vCPU-minutes."]}}